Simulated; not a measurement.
{"material": "amorphous Ge₃₉As₂₄Se₃₇", "family": "selector and phase-change alloys", "design": {"base": "Ge", "second": "Se", "second_percent": 37, "third": "As", "third_percent": 24, "fourth": null, "fourth_percent": 0}, "nominal_atomic_percent": {"As": 24.0, "Ge": 39.0, "Se": 37.0}, "method": "One cell of this glass, which learned potentials quenched from the melt and DFT then relaxed. One cell's values scatter about the glass's. The melts were cooled under a load, which was chosen to bring six trial glasses near their measured densities. So fast a quench leaves more disorder than a real glass has, and the composition may really crystallise or unmix. VASP then calculated the cells in r²SCAN+rVV10 at one k-point, without spin. A cell counts as relaxed if no force is over 0.15 eV/Å. A learned potential proposes how the ions follow a strain or a field, and directions in which it slides are pinned. That can leave one cell's modulus a fifth too high. The moduli are Voigt's averages, an upper bound. Neighbours are counted within 0.4 Å of the sum of their covalent radii but not across four-membered rings, and their means are over the atoms. The mean bond length averages each kind of bond's median. The formation energy is from the elements' crystals and molecules, whose runs had their own cutoff and k-meshes, with no correction. The electrons' responses are plain r²SCAN's. The spectrum is of independent electrons on a finer mesh, with the empty bands raised by HSE06's shift. Tauc's line is fitted where α is 100,000 to 400,000 per cm. The index is at 1550 nm, from that spectrum alone. The index leaves out the defects' absorption, below the Tauc gap or under 0.25 eV in r²SCAN. A nearly gapless cell's index can be a fifth from the others'.", "check_against_measurements": {"summary": "Against measurements on chalcogenide films and glasses, this method's mean error, and its root-mean-square error in a change, were: density 3% low and 4% (32 cases, and 1 with no value); Young's modulus 14% low and 20% (32 cases); index 7% high and 11% (18 cases); dielectric constant κ 4% high and 24% (8 cases, and 2 with no value); Tauc gap 22% low and 29% (27 cases). Over amorphous materials of all sorts, they were 1% high and 2% for 50 bond lengths, and 1% high and 13% for 53 coordination numbers. Between like materials the Tauc gap did no better than predicting no change. There were too few cases to judge dielectric constant κ. No formation energy or thermal conductivity was compared.", "properties": {"density": {"bar": "met", "least_change_taken_as_resolved": "10%"}, "Young's modulus": {"bar": "missed, with an error in a change of 20%, against a bar of 13% and 44% for predicting no change", "least_change_taken_as_resolved": "22%"}, "refractive index": {"bar": "missed, with an error in a change of 11%, against a bar of 3.5% and 22% for predicting no change", "least_change_taken_as_resolved": "13%"}, "mean bond length": {"bar": "missed, with an error in a change of 2.7% among films, against a bar of 2% and 22% for predicting no change", "least_change_taken_as_resolved": "4%"}, "mean coordination number": {"bar": "missed, with an error in a change of 13% (15% among films), against a bar of 10% and 69% for predicting no change", "least_change_taken_as_resolved": "17%"}}, "failed": {"Tauc gap, between like materials": "an error in a change of 29%, against a bar of 9% and 24% for predicting no change"}}, "atoms_in_the_cell": {"As": 24, "Ge": 39, "Se": 37}, "density_g_per_cm3": 4.874, "youngs_modulus_gpa": 38.765, "mean_coordination": 3.04, "mean_bond_length_angstrom": 2.454, "formation_energy_ev_per_atom": -0.062, "static_dielectric_constant": 21.657, "refractive_index": 4.059, "tauc_gap_ev": 0.48, "bulk_modulus_gpa": 26.563, "shear_modulus_gpa": 15.422, "electronic_dielectric_constant": 14.659, "hse06_gap_between_levels_at_gamma_ev": 0.675, "failures": [], "structure_from_the_learned_potential": {"cubic_cell_side_angstrom": 13.724, "positions_angstrom": {"As": [[8.484, 3.465, 1.082], [1.573, 7.259, 0.408], [8.502, 4.5, 8.465], [11.976, 13.088, 5.055], [0.329, 5.723, 7.677], [6.955, 8.322, 9.079], [9.943, 2.418, 6.388], [3.575, 4.186, 3.851], [5.152, 12.997, 12.998], [4.989, 4.466, 0.579], [12.052, 2.528, 7.592], [7.576, 12.482, 13.008], [8.701, 12.372, 6.636], [10.39, 1.118, 4.287], [7.692, 10.189, 0.117], [7.914, 3.501, 3.511], [0.239, 10.164, 2.361], [0.35, 11.527, 7.449], [9.779, 1.442, 0.512], [5.489, 0.594, 1.312], [2.822, 3.727, 1.498], [8.383, 13.432, 4.447], [0.622, 9.48, 13.676], [2.197, 10.596, 3.781]], "Ge": [[4.104, 1.869, 4.664], [6.838, 8.893, 6.565], [1.624, 10.487, 9.263], [8.665, 0.823, 7.759], [1.023, 9.7, 5.821], [7.951, 11.86, 10.695], [11.128, 11.385, 7.387], [12.759, 4.334, 6.051], [13.383, 1.151, 6.012], [1.75, 7.192, 6.223], [6.659, 1.521, 4.377], [12.144, 9.538, 11.168], [2.693, 10.431, 12.77], [10.298, 10.235, 0.174], [9.23, 1.699, 11.822], [9.557, 6.467, 6.206], [3.105, 1.279, 1.47], [12.138, 6.83, 0.481], [12.604, 12.355, 2.698], [3.992, 5.056, 11.917], [13.061, 0.281, 0.801], [3.101, 8.347, 3.45], [11.998, 2.503, 0.462], [12.473, 2.915, 11.795], [9.281, 7.697, 12.258], [5.833, 4.72, 2.982], [4.969, 9.62, 9.832], [9.401, 13.714, 10.005], [12.793, 7.948, 3.245], [2.173, 6.848, 11.647], [8.47, 12.549, 2.118], [1.415, 3.286, 10.288], [6.434, 2.54, 0.18], [5.053, 7.809, 5.002], [7.092, 5.961, 9.907], [8.68, 9.492, 10.474], [6.532, 11.319, 7.038], [5.916, 11.862, 9.365], [4.495, 0.528, 6.873]], "Se": [[0.307, 2.932, 4.527], [7.442, 5.389, 6.462], [12.207, 4.563, 1.595], [10.604, 9.356, 9.109], [1.475, 13.658, 7.123], [2.125, 11.962, 11.045], [3.414, 9.405, 8.092], [6.6, 1.909, 6.894], [6.616, 6.912, 3.433], [3.997, 6.278, 6.485], [11.512, 13.144, 9.106], [7.564, 6.072, 12.228], [2.564, 0.408, 3.61], [10.516, 11.074, 2.574], [9.756, 7.742, 0.913], [11.074, 5.456, 4.657], [4.955, 12.256, 5.564], [3.805, 7.749, 1.284], [4.217, 11.252, 0.64], [11.892, 12.932, 12.863], [12.485, 9.073, 5.406], [10.4, 5.97, 8.371], [11.478, 7.034, 11.568], [3.262, 2.774, 11.656], [7.039, 10.616, 2.402], [1.886, 3.926, 7.992], [0.053, 4.911, 11.356], [1.607, 0.089, 0.048], [4.468, 13.708, 9.259], [0.026, 1.391, 10.485], [10.363, 3.587, 10.917], [0.351, 8.601, 9.849], [4.153, 8.628, 11.88], [9.053, 8.752, 5.648], [6.876, 2.142, 11.58], [4.96, 5.092, 9.681], [1.274, 6.693, 3.837]]}}, "structure_relaxed_by_dft": {"cubic_cell_side_angstrom": 13.703, "positions_angstrom": {"As": [[8.527, 3.482, 1.148], [1.372, 7.225, 0.171], [8.487, 4.494, 8.54], [11.941, 13.053, 5.07], [0.441, 5.692, 7.598], [7.126, 8.292, 9.117], [9.934, 2.399, 6.46], [3.481, 4.354, 3.494], [5.163, 12.979, 13.037], [5.04, 4.425, 0.406], [12.048, 2.505, 7.64], [7.573, 12.374, 13.048], [8.639, 12.381, 6.701], [10.371, 1.138, 4.351], [7.506, 10.078, 0.25], [7.844, 3.601, 3.525], [0.076, 10.165, 2.284], [0.35, 11.419, 7.464], [9.849, 1.443, 0.634], [5.509, 0.57, 1.406], [2.808, 3.723, 1.2], [8.309, 13.521, 4.54], [0.549, 9.546, 13.557], [2.086, 10.551, 3.594]], "Ge": [[3.934, 2.304, 4.853], [6.776, 8.699, 6.506], [1.745, 10.41, 9.23], [8.573, 0.845, 7.83], [1.045, 9.647, 5.742], [7.988, 11.771, 10.711], [11.036, 11.344, 7.428], [12.731, 4.308, 6.071], [13.367, 1.11, 6.058], [1.73, 7.125, 6.004], [6.513, 1.651, 4.528], [12.151, 9.558, 11.306], [2.743, 10.357, 12.712], [10.12, 10.09, 0.273], [9.277, 1.608, 11.916], [9.585, 6.514, 6.249], [3.129, 1.288, 1.537], [12.05, 6.894, 0.642], [12.507, 12.392, 2.614], [3.994, 5.049, 11.727], [13.128, 0.271, 0.713], [2.94, 8.268, 3.225], [12.065, 2.524, 0.437], [12.533, 2.909, 11.746], [9.29, 7.658, 12.388], [5.792, 4.821, 2.81], [5.072, 9.484, 9.81], [9.414, 13.662, 10.055], [12.524, 8.002, 3.293], [2.155, 6.876, 11.432], [8.289, 12.676, 2.189], [1.487, 3.208, 10.117], [6.492, 2.479, 0.22], [4.979, 8.103, 4.672], [7.112, 5.987, 9.972], [8.736, 9.435, 10.575], [6.474, 11.195, 6.908], [6.008, 11.711, 9.282], [4.308, 0.631, 7.158]], "Se": [[0.293, 2.901, 4.55], [7.481, 5.424, 6.522], [12.326, 4.547, 1.619], [10.638, 9.324, 9.155], [1.443, 13.574, 7.238], [2.313, 11.917, 10.972], [3.446, 9.135, 8.112], [6.544, 2.022, 7.036], [6.549, 7.026, 3.143], [3.983, 6.393, 6.139], [11.522, 13.126, 9.117], [7.603, 5.975, 12.298], [2.606, 0.608, 3.74], [10.365, 11.211, 2.538], [9.627, 7.645, 1.121], [11.06, 5.416, 4.676], [4.873, 12.415, 5.69], [3.609, 7.606, 1.059], [4.287, 11.138, 0.621], [11.981, 12.921, 12.71], [12.426, 9.198, 5.437], [10.439, 5.914, 8.41], [11.531, 7.018, 11.734], [3.319, 2.733, 11.523], [7.013, 10.644, 2.559], [1.993, 3.825, 7.831], [0.084, 4.879, 11.063], [1.716, 13.561, 0.205], [4.777, 13.663, 9.456], [0.113, 1.312, 10.532], [10.38, 3.494, 10.921], [0.403, 8.58, 9.96], [4.197, 8.539, 11.844], [9.086, 8.748, 5.62], [6.927, 2.04, 11.607], [4.982, 5.143, 9.51], [1.019, 6.718, 3.637]]}}, "run_times": ["melt and quench on a learned NEP in LAMMPS, and an anneal on PET-MAD-S 1.6, 6 runs (100 atoms): 1,616 to 1,730 s each on 4 vCPUs (AMD EPYC).", "r²SCAN+rVV10 relaxation in VASP, 6 runs (100 atoms): 776 to 1,259 s each on 16 vCPUs (AMD EPYC, Intel Xeon).", "r²SCAN response to a field in VASP, 4 runs (100 atoms): 1,705 to 5,195 s each on 16 vCPUs (AMD EPYC, Intel Xeon).", "r²SCAN+rVV10 force constants in VASP, 4 runs (100 atoms): 353 to 937 s each on 16 vCPUs (AMD EPYC, Intel Xeon).", "r²SCAN+rVV10 elastic constants in VASP, 5 runs (100 atoms): 860 to 1,208 s each on 16 vCPUs (AMD EPYC, Intel Xeon).", "HSE06 levels in VASP, 4 runs (100 atoms): 171 to 210 s each on 16 vCPUs (AMD EPYC).", "r²SCAN optical spectrum in VASP, 4 runs (100 atoms): 552 to 599 s each on 16 vCPUs (AMD EPYC).", "r²SCAN+rVV10 elastic constants in VASP, with no result: 1,540 s on 16 vCPUs (AMD EPYC)."]}